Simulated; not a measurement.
{"step": "H2O* + I* → HI* + OH*", "face": "Mo₅Si₃(110)", "about": "Part of a network of reactions for the thermal atomic layer deposition of Mo5Si3 on itself. The slab was cut from the crystal at rev-vdW-DF2's lattice (a = 9.661, c = 4.905 Å), and is 6.8 Å thick, with its lowest 39% of atoms held and Si outermost. In rev-vdW-DF2 it had the lowest surface energy of 18 endings of 3 low-index faces that aren't polar, each in its smallest cell, at chemical potentials midway between those of the film's equilibria with its two neighbouring solids. In rev-vdW-DF2's tests of this slab with Cl, CO and an adatom, a finer k-mesh than the energies' moved an energy of adsorption by up to 0.01 eV (0.7%), a wider cell (where the site was the same) by 0.010 eV (0.5%), and more held layers by 0.11 eV (5.8%), where the percentages are of those energies' mean size.", "method": "Plane-wave PAW DFT in our DFT code. rev-vdW-DF2 made the structures and vibrations, from starts that learned potentials proposed, and r²SCAN+rVV10, optB88-vdW and RPBE are single points on those structures. optB88-vdW is close kin to rev-vdW-DF2, so their agreement shows little, and RPBE has no dispersion, so it binds large fragments too weakly. A star marks what is adsorbed. Each fragment is alone in its cell on a clean face, where a film that grows is crowded and rough. Energies are electronic, with no zero-point energy unless they say so. The slab is Mo30Si24, with its lowest 21 atoms held, in a cell of 1.01 nm² by 22.5 Å, with a dipole correction. Its k-mesh is 2×2 shifted for structures and 3×3 for energies, which are extrapolated from a Gaussian smearing of 0.2 eV. Each energy had a search for lower electronic states. rev-vdW-DF2's also tested for a magnet, and the other methods have spin only where it found one. Wavenumbers are with the slab held still, so by the reduced mass the stretch of a bond to one of its atoms is too low, by up to about half where that atom is much the lighter. Reactants and products are each at their lowest found, and apart, from runs that aren't among those timed here. Atoms count as bonded within 1.22 times the sum of their covalent radii plus 0.1 Å, and hollows of different stacking aren't told apart.", "search": "The learned potential PET-MAD began 18 scans and 40 guesses with the bonds half made, and refined the lowest, which it also tried at 24 other places. Another learned potential climbed from 32 copies of the lowest tops. DFT tried 4 of the lowest paths, and a lower one may exist. Moves between sites and conformers are taken to be faster than the step. One calculator jumped between all these structures, which is the likely cause of any warning on its trajectory's energy.", "known_errors": ["Against 15 barriers of small molecules on Ru, Rh, Ir and NiAl, derived from measurements (three are those of functionals that match molecular beams, one of them RPBE), the mean absolute error was 0.41 eV (46% of the mean size) in rev-vdW-DF2, 0.50 (55%) in r²SCAN+rVV10, 0.35 (39%) in optB88-vdW and 0.16 (18%) in RPBE. On average rev-vdW-DF2 put the 7 from the gas 0.56 eV (77%) too low, the 5 splittings on the surface 0.29 eV (31%) too low and the 3 recombinations 0.28 eV (22%) too high. In rev-vdW-DF2, 29 differences between them of over 0.2 eV (0.87 on average) were 58% off, and 86% had the right sign. So rev-vdW-DF2 missed our pass mark (0.2 eV and 25%, with differences under 50% off and 85% right in sign). RPBE met it. Trends between faces are barely tested. No measured case had a halogen, a precursor or a large ligand, or was on Mo or a silicide.", "A random 162 steps were searched again on PET-MAD alone, about three times as hard and from another seed. In rev-vdW-DF2 its top was over 0.1 eV lower (about 14% of a typical barrier) in 24, and that much higher in 11. Only 10 of the lower ones were converged saddles that lead to the products, and those were at most 0.5 eV lower.", "As a test of the program alone, VASP made r²SCAN+rVV10 single points on the same structures for 1099 steps of smaller fragments without spin. Its barriers differed from our DFT code's by a mean 0.004 eV (0.6% of their mean size), and by at most 0.03."], "outcome": "The top is a saddle that was converged on DFT's forces, with a negative curvature along its mode. DFT relaxations from its two sides gave the structures before and after it. Those could stop at 0.05 eV/Å, so either may be a shelf and no true minimum.", "top_above_the_reactants_eV": {"rev-vdW-DF2": 1.09, "r²SCAN+rVV10": 1.13, "optB88-vdW": 1.08, "RPBE": 1.07, "range": "0.06 eV, 5% of their mean size (0.05 eV without RPBE)"}, "reaction_energy_eV": {"rev-vdW-DF2": 0.91, "r²SCAN+rVV10": 0.95, "optB88-vdW": 0.91, "RPBE": 1.01, "range": "0.10 eV, 11% of their mean size (0.04 eV without RPBE)", "signs": "agree"}, "rates": {"about": "By transition-state theory, at kT/h over the highest in free energy of the top and the two sides, with no tunnelling, diffusion or count of equivalent paths. Where two fragments meet, a constant is per site, and is to be multiplied by both coverages. The adsorbate's atoms vibrate harmonically on a rigid slab, with imaginary modes and those under 50 cm⁻¹ raised to that, which understates the entropy of what is loosely bound.", "°C": [200, 300, 400], "forward": {"rev-vdW-DF2_zero_point_change_to_the_top_eV": -0.13, "rev-vdW-DF2_prefactor_over_the_top_at_300_°C_per_s": "1.7e+12", "log10_rate_constant_per_s": {"rev-vdW-DF2": [2.0, 3.8, 5.1], "r²SCAN+rVV10": [1.6, 3.5, 4.8], "optB88-vdW": [2.1, 3.9, 5.1], "RPBE": [2.3, 4.0, 5.2], "range": [0.7, 0.5, 0.4], "range_without_RPBE": [0.5, 0.4, 0.3]}}, "backward": {"rev-vdW-DF2_zero_point_change_to_the_top_eV": -0.03, "rev-vdW-DF2_prefactor_over_the_top_at_300_°C_per_s": "1.1e+13", "log10_rate_constant_per_s": {"rev-vdW-DF2": [11.4, 11.7, 11.9], "r²SCAN+rVV10": [11.3, 11.6, 11.9], "optB88-vdW": [11.4, 11.8, 12.0], "RPBE": [12.7, 12.8, 12.9], "range": [1.4, 1.2, 1.0], "range_without_RPBE": [0.1, 0.2, 0.1]}}}, "in_rev-vdW-DF2": {"apart": {"H2O*": "O to 1 Mo", "I*": "I to 2 Mo", "HI*": "I to 2 Mo", "OH*": "O to 2 Mo"}, "along_the_path": {"before": {"eV_against_the_top_on_the_structures_mesh": -0.83, "parting_O1–H2_Å": 0.99, "forming_H2–I4_Å": 2.62, "bonded": "O to 1 Si; I to 2 Mo"}, "top": {"eV_against_the_top_on_the_structures_mesh": 0.0, "parting_O1–H2_Å": 2.41, "forming_H2–I4_Å": 1.68, "bonded": "O to 1 Si; I to 2 Mo"}, "after": {"eV_against_the_top_on_the_structures_mesh": -0.13, "parting_O1–H2_Å": 3.35, "forming_H2–I4_Å": 1.7, "bonded": "O to 1 Si; I to 2 Mo"}}, "at_the_top": {"bonds_to_the_slab_Å": {"O1–Si(s)": [1.7], "I4–Mo(s)": [2.83, 3.25]}, "own_bonds_Å": {"O1–H3": 0.97, "H2–I4": 1.68}, "bader_charge_e": -0.75, "bader_charges_e": {"O1": -1.38, "H2": -0.03, "H3": 0.56, "I4": 0.09}, "work_function_eV": {"clean": 4.92, "with_it": 4.29}, "d_band_centre_of_the_bonded_atoms_when_clean_eV": -0.32, "largest_move_of_a_slab_atom_Å": 0.13, "wavenumbers_cm-1": "75i 39 91 129 138 188 344 419 595 855 1889 3646", "structure_Å": "O1 0.00 0.00 1.78; H2 -1.33 -1.83 2.59; H3 -0.02 0.90 2.16; I4 -1.14 -3.27 1.75; Si(s) -0.09 0.02 0.09; Mo(s) -0.59 -2.37 -0.88; Mo(s) -2.49 -4.35 -1.00"}}, "run_times": ["a search for a fragment's poses with the learned potential PET-MAD (57 atoms): 101 s on 16 vCPUs (Intel Xeon).", "a search for a step's saddles with the learned potential PET-MAD (58 atoms): 1,086 s on 16 vCPUs (Intel Xeon).", "rev-vdW-DF2 search for a saddle and its ends in our DFT code, with the learned potential PET-MAD choosing the steps, 2 runs (58 atoms): 322 to 464 s each on 16 vCPUs (AMD EPYC).", "rev-vdW-DF2 relaxation of a slab in our DFT code (54 atoms): 20 s on 16 vCPUs (AMD EPYC).", "rev-vdW-DF2 single point on a slab in our DFT code, with a search for lower electronic states, 3 runs (54 to 58 atoms): 14 to 187 s each on 16 vCPUs (AMD EPYC, Intel Xeon).", "r²SCAN+rVV10 single point on a slab in our DFT code, with a search for lower electronic states, 2 runs (54 to 58 atoms): 86 to 105 s each on 16 vCPUs (AMD EPYC, Intel Xeon).", "optB88-vdW single point on a slab in our DFT code, with a search for lower electronic states, 2 runs (54 to 58 atoms): 19 to 28 s each on 16 vCPUs (AMD EPYC).", "RPBE single point on a slab in our DFT code, with a search for lower electronic states, 2 runs (54 to 58 atoms): 16 to 78 s each on 16 vCPUs (AMD EPYC, Intel Xeon).", "searches for saddles and their ends with a learned potential, and not DFT (58 atoms): 15 s on one shared H100.", "rev-vdW-DF2 force constants of an adsorbate by finite differences in our DFT code (58 atoms): 379 s on 16 vCPUs (Intel Xeon)."]}